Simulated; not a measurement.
{"formula": "CsBeF3", "space_group": "Pnma", "property": "large polarons", "method": {"name": "r²SCAN, by Fröhlich's model and Feynman's solution of it, from the band masses, the Born charges and the vibrations at Γ", "program": "dft", "known_error": "In our tests on six simple semiconductors and halides, the electrons' coupling lay within 20% of the value that follows from measurements in five (listed by Devreese, arXiv:cond-mat/0004497) and was half of it in CuCl (whose measured phonon we took from memory), and holes, edges of d or f bands and compounds of Pb, Bi or Po weren't tested."}, "notes": ["Masses are in electron masses, at the polar phonons' energy from each band edge, and α is the Fröhlich coupling. The model leaves out short-range forces, which can trap a carrier whatever its α.", "Here k is in the reciprocal vectors of the cell that is given.", "The remaining notes are on the crystal's structure and ground state.", "The gap of a halide in r²SCAN is typically 25 to 35% too narrow, by our tests."], "caution": "Some of these results are doubtful; see the notes after them.", "structure": {"cell": {"a": 4.823, "b": 6.047, "c": 12.523}, "sites": [["Cs", "4c", 0.2337, 0.25, 0.105], ["Be", "4c", 0.319, 0.25, 0.8203], ["F", "4c", 0.1409, 0.25, 0.7135], ["F", "8d", 0.2368, 0.5392, 0.382]], "relaxed_in": "r²SCAN", "starting_structure": "a calculated one from the Materials Cloud three-dimensional crystals database, as copied in the data set Massive Atomic Diversity"}, "values": {"electron_frohlich_coupling": 5.02, "electron_polaron_binding_meV": 174, "electron_polaron_mass_m_e": 2.1, "hole_frohlich_coupling": null, "hole_polaron_binding_meV": null, "hole_polaron_mass_m_e": null, "mean_longitudinal_polar_phonon_meV": 32}, "ground_state": {"method": "r²SCAN", "program": "dft", "energy_above_hull_meV_per_atom": 0, "magnetic_order": "none"}, "notes_on_the_results": {"notes": ["ε∞ is 1.97 and ε₀ is 5.07, and 1/ε∞ − 1/ε₀, as a mean over directions, is 0.309. The longitudinal polar modes that screen most lie between 15 and 117 meV. One mean stands for them only roughly.", "Electrons, at Γ: the conductivity mass is 0.52, and α uses ⟨√m⟩² = 0.52. Summed over the polar modes, α is 5.02, and with a mean phonon of 32 meV the length √(ħ/2mω) is 15.1 Å. The polaron is bound by 174 meV, and its mass is 2.1.", "Holes, at a point near k = (0.02, 0.46, 0.06): the conductivity mass is 6.6, and α uses ⟨√m⟩² = 9.7, over 2 bands. Summed over the polar modes, α is 22.09, and with a mean phonon of 32 meV the length √(ħ/2mω) is 3.5 Å. The polaron is bound by 1730 meV, and its mass is 160000. With the band's anisotropy, the coupling is taken to add to the polaron's mass as α = 33.34 would in a round band. The bands' mixing, which is left out, would make the polaron heavier. By direction and band, the masses run from about 1.7 to 62 or more, so one mass stands for them only roughly. The polaron's binding and mass are unsure, since so strongly coupled a carrier may well trap itself and hop, which a large polaron's model doesn't describe. None of these numbers for the holes counts as a value, since in r²SCAN another valley at a point near k = (0.46, 0, 0), or a flat stretch of the band, lies within 0.05 eV of their edge, and the model leaves that out.", "The lowest vibration at Γ, at 9 cm⁻¹, is too near zero to tell whether the crystal would distort.", "The remaining notes are on the crystal's structure and ground state.", "The crystal's relaxation began in space group P2_12_12_1 with 20 atoms in the primitive cell, and ended within 0.03 Å of the higher symmetry of space group Pnma."]}, "run_times": {"this_property": ["r²SCAN DFPT Γ-point phonons, permittivity and Born charges with their ground state (20 atoms, 24 k-points, further k-points of its own for the field's response): 32 s on 16 vCPUs (AMD EPYC).", "r²SCAN single point with band energies, 2 runs (20 atoms, 24 k-points): 8 s (bands at 56 k-points) and 14 s (bands at 393 k-points) on 16 vCPUs (AMD EPYC).", "r²SCAN single point with band energies, 3 runs (20 atoms, 24 k-points): from 8 s (bands at 1 k-point) to 18 s (bands at 16 k-points) on 4 vCPUs (AMD EPYC), summing to 43 s.", "Together these used 17 vCPU-minutes."]}}